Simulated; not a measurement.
{"film": "TiSi", "face": "TiSi(210)", "precursor": "Ti(N(CH3)2)4", "co_reactants": ["SiH3N(CH3)2"], "about": "A calculated cycle of thermal atomic layer deposition (ALD), in growth on one face of the film itself, so it says nothing of nucleation on another material. Its values are calculated, and use a measurement only where they say so. The precursor and the process may never have been tried, and volatility wasn't calculated. * marks an adsorbed species, (g) a gas and (s) a solid. Formulas show which atoms are joined, and no multiple bonds.", "caveat": "In rev-vdW-DF2's tests of this slab with Cl, CO and an adatom, a finer k-mesh than the energies' moved an energy of adsorption by up to 0.005 eV (0.3%), a wider cell (where the site was the same) by 0.006 eV (0.4%), and more held layers by 0.03 eV (1.6%), where the percentages are of those energies' mean size.", "series": ["Thermal ALD on TiSi(210) with SiH3N(CH3)2, in which the metal's precursor changes", "Thermal ALD on TiSi(210) from Ti(N(CH3)2)4, in which the co-reactant changes", "Thermal ALD from Ti(N(CH3)2)4 and SiH3N(CH3)2, in which the film or its face changes"], "conditions": "Ti(N(CH3)2)4 at 10 Pa for 2 s, then SiH3N(CH3)2 at 100 Pa for 10 s, each followed by 5 s in vacuum.", "method": {"slab": "The slab was cut from the crystal at rev-vdW-DF2's lattice (a = 6.520, b = 3.632, c = 4.994 Å), and is 8.2 Å thick, with its lowest 56% of atoms held and Si outermost. In rev-vdW-DF2 it had the lowest surface energy of 38 endings of 9 low-index faces that aren't polar, each in its smallest cell, at chemical potentials midway between those of the film's equilibria with its two neighbouring solids.", "dft": "Plane-wave PAW DFT in our DFT code. Each adsorbed fragment and each step was calculated alone on a slab about 11 to 14 Å wide. Learned potentials proposed poses and paths, and rev-vdW-DF2 gave the structures and the adsorbates' harmonic vibrations. r²SCAN+rVV10, optB88-vdW and RPBE are single points on those. optB88-vdW is close kin to rev-vdW-DF2, so their agreement shows little. RPBE has no dispersion, and can leave a molecule unbound on those structures, which acts as a false barrier to its landing, so its kinetics means little for bulky precursors.", "network": "The steps were listed by rule: the loss of each ligand, the scissions of small fragments, chosen transfers of H and of ligands, and the ways to volatile products. A step outside that list may be faster. A metal complex or silane that any of our cycles doses is taken only in the pose in which it lands, even where a step makes it on the face. Some have a form that is lower by 0.2 to about 2 eV, so such a step can be far too slow. A larger ligand breaks down only by the one or two routes that a rough search with the learned potential PET-MAD found easiest, and takes H in one order. That choice matters: for one Ru precursor, adding other cycles' carbon fragments cut the growth 7 to 600 times, and the precursor's own deposition thousands of times.", "rates": "Harmonic transition-state theory, on the adsorbates' own modes less a saddle's lowest, with those under 50 cm⁻¹ raised to that, and ideal gases with their full entropy. There's no tunnelling, and equivalent paths count once. Diffusion and a molecule's landing in its adsorbed state are assumed to have no barrier. An atom joins or leaves a solid, with no barrier, as a bare adatom. On a flat face a lone one usually lies well above the solid, so the last ligand may leave more easily at a real step or island. A metal atom can also do so with one of the face's O, as at a kink, and in a further run with one halogen. Either can give etching, which may or may not be real. Where DFT's layers of a compound film's own elements, or of Al or Zn, gather into islands, atoms also pass straight between those and the solids, which can speed etching as well as growth, though a step's values are a lone adatom's. Other atoms first have to leave theirs.", "simulation": "Our own mean-field rate equations, with 15 sites a nm² and nothing fitted to measurements, ran from the clean face for up to 100 cycles. Residues can go on building up for thousands, so even a growth that isn't marked as still changing may later fall, or stop. By-products never return, one with a metal, Si or B but no C or H leaves no faster than its vapour pressure in that functional allows (where it isn't also a reactant, and the calculated solids and 100 Pa of O2 can make it up; RPBE's is often many powers of ten above the others', and can give false etching), and the face keeps its structure. In a cycle, residues stay on top and block the face, and a solid that their chemical potentials favour is only noted. The precursor was also run by itself, on the steps that all its cycles on this face share, and once more with its metal's carbides, nitrides, oxides and phosphides free to grow and one atomic layer of the film within reach. Any carbon of its own can also become graphite, with no barrier, in a third such run, and in no other. In those three its own O, and its N except on a nitride, are crowded as its other fragments are. No other solid has a surface of its own, so the model can miss the growth of an oxide that ends a real window. The cycles ended sooner only where they repeated exactly, or were very slow to integrate. Any others are marked as still changing if their deposit varied by over 5% plus 0.005 atoms a nm² in the last 30, unless they swing. A swing's mean can depend on the time steps. The metal and each calculated compound of the film's two elements can grow, with no barrier to nucleation or to mixing, though a bare metal atom reaches a compound only through its pure solid, and one atomic layer of the earlier film can react in each cycle, or in the whole of a reactant's run by itself. Many windows rest on that depth. Si or B that nothing takes up stays adsorbed, so its dose limits itself by assumption. Bare foreign adatoms that are under 1e-20 a site name no solid, unless the face also holds islands of them, or bare carbon chains.", "crowding": "A fragment's binding weakens as in DFT's layers of it, or of one with the same two or more atoms other than H, and steeply beyond the densest, which a small cell can make too sharp for a large ligand. Any other, and NH3, is raised by the layer's spreading pressure times its van der Waals footprint, and if it's volatile by at most its binding. Any attraction in DFT's layers is left out, unless single atoms gather into islands. A gas with a calculated vapour pressure counts as volatile above 1e-4 Pa, a sharp switch that can itself start or stop the growth. Only this cycle's own layers lend their curves, so another cycle on this face may crowd the same fragment differently. A molecule that may lie on top of the layer takes almost no room, so one that evaporates slowly can pile up past a layer. A metal complex's saddle is raised as its reactants are, and any other by the mean of its two sides. There are no hydrogen bonds between unlike species, so NH3 and H2O are hindered too much. In 5678 of our rev-vdW-DF2 calculations of a fragment or a saddle in a layer of another, made after this rule was chosen, the mean rise was 0.52 eV, and 0.80 eV by this rule, whose mean error was 0.50 eV (77% of the rises' mean size). 40% of those layers were of O, CO, Cl or F, and 75% on pure metals. A full layer can jam, since a step's products need their whole size in it, which can give a false lack of growth. Growth can be very sensitive to those sizes: making one residue 7% smaller cut one cycle's a hundredfold, and giving fragments that differ only in H their own sizes, in place of one, moved some onsets by over 200 K, in several functionals alike. The model also assumes that H crowds only H, that bare metal atoms crowd only each other, that a co-reactant's own O, N, halogen, Si, B, Al or Zn species crowd only each other (but for O beside a halide or oxide precursor), and that all the rest crowd each other. In DFT's layers those groups do crowd each other. The assumption stands in for a real layer's defects and for reactions on top of it, so the groups' amounts can add up to more than a real face holds. One further run has a single group. Where a layer was calculated in two cells, and its lone fragment binds more strongly in the wider one than in the narrower, that gain is left out, as is any smaller repulsion."}, "checks_against_measurements": ["This model missed our pass mark against published processes (70% of each outcome right, and temperatures within 50 K, better than guessing their median and 75% in order). So did an earlier version, whose cases guided its changes. It ran at its own doses, on flat faces, and is fitted to no case, but wasn't built blind to any. Growth counted, self-limited or not, at any temperature that the paper tried, unless one foreign solid stayed favoured. The figures are rev-vdW-DF2's. Its new cases are too few for a pass. Of 6 processes that grew the metal, it grew it in 3, but all of those are just old cases with one more dose. In 6 that grew an oxide or a nitride, it grew no metal, but nothing else either. For 7 precursors, its temperatures of decomposition were a mean 219 K from the published ones (42% of the absolute temperature; +162 K with its sign), or 120 K (23%; +40 K) if their carbon can become graphite, against 85 K for guessing their median. Many of the published ones are only upper bounds, and one is disputed. On the old cases, which are no test of the changes, it grew the metal in 19 of the 24 that did (RPBE in 4, and rev-vdW-DF2 in 2 if every adsorbate crowds every other), and wrongly in 3 of the 11 that didn't. It was off by 78 K (16%; +58 K) in 18 lowest reported temperatures of growth, against 47 K for guessing, and by 267 K (50%; +255 K) in 8 of decomposition, or 126 K (24%; +37 K) with graphite, against 86 K. Temperatures outside 50 to 650 °C count as those ends, and without graphite 9 of the 15 precursors didn't decompose below 650 °C. Most of the processes that grew the metal burn the ligands of Ru, Rh or Ir, and none confirms the model's growth from a chloride, or of a silicide or an aluminide.", "The model also missed our pass mark on published processes for Co, Cu, Ni, Pt, W and four nitrides, with no silicide or aluminide among them. They were listed beforehand, but the model was then changed after runs on closely related cycles, and a few weren't calculated. In rev-vdW-DF2 it grew the metal in 13 of 15 that did (7 if every adsorbate crowds every other, and 4 in RPBE), though two of those were only a Cu precursor's own decomposition. The count stayed at 13 until more of nitrogen's steps were added, which made it 14, but that came after these results had been seen, so the gain is no test. It grew the metal in just 2 of 12 more that had been set aside as poorer tests. It grew a conducting nitride in 2 of 10 that did, and only from 450 °C. Of 28 that gave an oxide, another nitride or nothing, it wrongly grew the conductor in 11 (4 with that crowding), and nothing in 14. With O₂ or O₃ as the only co-reactant, all 12 processes of Co, Cu, Ni and W really gave oxides, but it gave the metal in 7. It was off by a mean 122 K (23% of the absolute temperature; +89 K with its sign) in 11 lowest reported temperatures of growth, most of all on the nitrides, against 79 K for guessing their median. In 11 temperatures of decomposition, many only bounds and none on Cu or Ni, it was off by 264 K (51%; +264 K), or 135 K (26%; +84 K) with graphite, against 66 K. Those figures count as 650 °C the 2 that didn't grow below that, and the 7 that didn't decompose (1 with graphite).", "Against the tabulated enthalpies of 26 whole reactions of 12 precursors (halides, carbonyls and RuO₄), for each molecule of precursor, the mean absolute error was 1.57 eV (47% of the mean size) in rev-vdW-DF2, 1.59 (47%) in r²SCAN+rVV10, 1.94 (57%) in optB88-vdW and 1.76 (52%) in RPBE. Every one was too far uphill in every method, so the methods' spread doesn't show this error. VASP repeated three of them in all but RPBE, and was a further 0.05 to 0.36 eV uphill (2% to 13% of the error). In rev-vdW-DF2, 93 differences between them of over 0.3 eV (5.1 on average) were 15% off, and 95% had the right sign. So rev-vdW-DF2 missed our pass mark (0.5 eV and 15%). For 3 that burn two precursors' ligands, the mean absolute error was 5.53 eV (8.9% of the mean size) in rev-vdW-DF2, 4.46 (7.1%) in r²SCAN+rVV10, 5.67 (9.1%) in optB88-vdW and 4.88 (7.8%) in RPBE. So rev-vdW-DF2 missed our pass mark (the same).", "Against 15 barriers of small molecules on Ru, Rh, Ir and NiAl, derived from measurements (three are those of functionals that match molecular beams, one of them RPBE), the mean absolute error was 0.41 eV (46% of the mean size) in rev-vdW-DF2, 0.50 (55%) in r²SCAN+rVV10, 0.35 (39%) in optB88-vdW and 0.16 (18%) in RPBE. On average rev-vdW-DF2 put the 7 from the gas 0.56 eV (77%) too low, the 5 splittings on the surface 0.29 eV (31%) too low and the 3 recombinations 0.28 eV (22%) too high. In rev-vdW-DF2, 29 differences between them of over 0.2 eV (0.87 on average) were 58% off, and 86% had the right sign. So rev-vdW-DF2 missed our pass mark (0.2 eV and 25%, with differences under 50% off and 85% right in sign). RPBE met it. Trends between faces are barely tested. No measured case had a halogen, a precursor or a large ligand, or was on Mo or a silicide.", "Against 9 binding energies of H, O and small molecules on Ru, Rh and Ir, derived from measurements, the mean absolute error was 0.33 eV (29% of the mean size) in rev-vdW-DF2, 0.49 (43%) in r²SCAN+rVV10, 0.33 (29%) in optB88-vdW and 0.29 (25%) in RPBE. In rev-vdW-DF2, all of them were too strong. RPBE's error is mostly that of NH₃ and two alkanes, which it binds too weakly or not at all. In rev-vdW-DF2, 7 differences between them of over 0.2 eV (0.61 on average) were 25% off, and 100% had the right sign. So rev-vdW-DF2 missed our pass mark (0.2 eV and 25%, with differences under 50% off and 85% right in sign). Trends between faces are barely tested. No measured case had a halogen, a precursor or a large ligand, or was on Mo or a compound."], "this_network": {"fragments": 55, "steps": {"with a saddle": 87, "with an estimated top": 2}, "layers": 16}, "how_steps_are_given": "Each functional's list is the reaction energy and the barrier (electronic, in eV), and log10 of the rate constant per second at 200, 300 and 400 °C. All are for the bare face, and count from reactants that lie apart, so crowding changes them. A rate is the constant times each reactant's coverage, and a landing's is for one site at its dose's pressure. The bonds and the prefactor are rev-vdW-DF2's, and the prefactor goes with the electronic barrier at 300 °C. The lists of fastest steps rank only scissions, chosen transfers and desorption, and not additions or most other reverse steps, which may be faster.", "cycle": {"simulation": "rev-vdW-DF2's at 400 °C", "outcome": "no growth of TiSi, with solid C favoured", "route": "A closed route for one unit of film, which doesn't run at any useful rate. It's pieced together from the commonest steps in any of that simulation's cycles, with a preference for taking up a co-reactant and for ordinary by-products.", "net": {"reaction": "Ti(N(CH3)2)4(g) + SiH3N(CH3)2(g) → TiSi(s) + HN(CH3)2(g) + 4 CH3NCH2(g) + 3 H2(g)", "electronic energy, and free energy at 200, 300 and 400 °C with each gas at 1 bar, in eV": {"rev-vdW-DF2": [5.13, 0.63, -0.18, -0.99], "r²SCAN+rVV10": [5.71, 1.2, 0.4, -0.41], "optB88-vdW": [5.45, 0.94, 0.14, -0.67], "RPBE": [4.12, -0.39, -1.19, -2.0]}, "agreement": "The functionals disagree on the sign at 300 °C, where they differ by up to 1.59 eV, or 333% of its mean size.", "by_other_methods": {"about": "Enthalpy at 298 K, partly from measurement. The gases and the solid's free atoms are in each method, in Gaussians, with rev-vdW-DF2's vibrations. The atoms condense by their elements' measured enthalpies of sublimation (CRC Handbook, 2000), and a compound forms from its elements in rev-vdW-DF2. It has no spin–orbit coupling, whose lowering of a heavy atom would put deposition further downhill. No rate or simulation uses it. Against the tabulated enthalpies of 12 reductions of gaseous halides and oxides by H₂, the mean absolute error was 0.46 eV (20% of the mean size) in ωB97M-V, 0.55 (23%) in ωB97M(2) and 0.35 (15%) in CCSD(T). So ωB97M-V missed our pass mark (0.5 eV and 15%). On the 26 reactions by which the slabs' methods were checked, the mean absolute error was 0.72 eV (21% of the mean size) in ωB97M-V, 0.85 (25%) in ωB97M(2) and 0.32 (9.4%) in CCSD(T). On the 3 that burn ligands, the mean absolute error was 1.68 eV (2.7% of the mean size) in ωB97M-V, 1.68 (2.7%) in ωB97M(2) and 0.32 (2.1%) in CCSD(T) (on the 1 that gave a value). No scored case had Rh or Ir.", "enthalpy_at_25_°C_eV": {"CCSD(T)": 4.48, "ωB97M-V": 3.97, "ωB97M(2)": 4.38}}}, "doses": [{"dose": "Ti(N(CH3)2)4", "sum": "Ti(N(CH3)2)4(g) + Si* → TiSi(s) + 4 CH3NCH2(g) + 2 H2(g)", "steps": [{"step": "Ti(N(CH3)2)4(g) → Ti(N(CH3)2)4*", "rev-vdW-DF2": [-1.87, 0.0, 3.7, 3.7, 3.7], "r²SCAN+rVV10": [-2.05, 0.0, 3.7, 3.7, 3.7], "optB88-vdW": [-2.05, 0.0, 3.7, 3.7, 3.7], "RPBE": [0.63, 0.63, -12.9, -11.5, -10.4]}, {"step": "Ti(N(CH3)2)4* → Ti(N(CH3)2)3* + N(CH3)2*", "rev-vdW-DF2": [-0.96, 0.0, 11.8, 11.8, 11.8], "r²SCAN+rVV10": [-0.93, 0.0, 11.7, 11.7, 11.7], "optB88-vdW": [-0.81, 0.0, 11.9, 11.9, 11.9], "RPBE": [-0.81, 0.0, 12.5, 12.4, 12.3], "bonds_at_the_saddle": "Ti–N 2.72 Å", "log10_prefactor": 11.8}, {"step": "Ti(N(CH3)2)3* → Ti(N(CH3)2)2* + N(CH3)2*", "rev-vdW-DF2": [0.4, 0.94, 4.4, 6.2, 7.4], "r²SCAN+rVV10": [0.5, 0.96, 4.3, 6.0, 7.3], "optB88-vdW": [0.51, 0.92, 4.6, 6.3, 7.5], "RPBE": [0.48, 0.66, 7.4, 8.6, 9.5], "bonds_at_the_saddle": "Ti–N 3.58 Å", "log10_prefactor": 14.5}, {"step": "Ti(N(CH3)2)2* → Ti(CH3NCH2)(N(CH3)2)* + H*", "rev-vdW-DF2": [0.11, 0.67, 7.0, 8.0, 8.8], "r²SCAN+rVV10": [0.1, 0.73, 6.3, 7.5, 8.3], "optB88-vdW": [0.11, 0.69, 6.7, 7.8, 8.6], "RPBE": [0.21, 0.76, 6.0, 7.2, 8.0], "bonds_at_the_saddle": "C–H 1.65 Å", "log10_prefactor": 13.9}, {"step": "Ti(CH3NCH2)(N(CH3)2)* → Ti(N(CH3)2)* + CH3NCH2*", "rev-vdW-DF2": [1.0, 1.34, -1.3, 1.2, 3.0], "r²SCAN+rVV10": [1.05, 1.42, -2.2, 0.4, 2.3], "optB88-vdW": [1.09, 1.32, -1.2, 1.3, 3.1], "RPBE": [1.13, 1.26, -0.5, 1.9, 3.5], "bonds_at_the_saddle": "Ti–N 3.58 Å", "log10_prefactor": 13.0}, {"step": "Ti(N(CH3)2)* → Ti(CH3NCH2)* + H*", "rev-vdW-DF2": [0.21, 0.72, 5.8, 6.9, 7.6], "r²SCAN+rVV10": [0.34, 0.87, 4.3, 5.6, 6.6], "optB88-vdW": [0.29, 0.84, 4.6, 5.8, 6.8], "RPBE": [0.39, 0.89, 4.0, 5.4, 6.4], "bonds_at_the_saddle": "C–H 1.53 Å", "log10_prefactor": 13.2}, {"step": "Ti(CH3NCH2)* → Ti* + CH3NCH2*", "rev-vdW-DF2": [0.77, 1.25, 0.2, 2.4, 4.0], "r²SCAN+rVV10": [0.71, 1.2, 0.6, 2.8, 4.4], "optB88-vdW": [0.83, 1.24, 0.2, 2.5, 4.1], "RPBE": [0.93, 1.32, -0.6, 1.8, 3.5], "bonds_at_the_saddle": "Ti–N 3.20 Å", "log10_prefactor": 13.4}, {"step": "N(CH3)2* → CH3NCH2* + H*", "times": "2", "rev-vdW-DF2": [0.1, 0.96, 4.1, 5.6, 6.7], "r²SCAN+rVV10": [0.16, 1.05, 3.1, 4.8, 6.0], "optB88-vdW": [0.2, 1.04, 3.2, 4.9, 6.1], "RPBE": [0.38, 1.08, 2.8, 4.5, 5.8], "bonds_at_the_saddle": "C–H 1.74 Å", "log10_prefactor": 14.1}, {"step": "CH3NCH2* → CH3NCH2(g)", "times": "4", "rev-vdW-DF2": [1.72, 1.72, 0.3, 3.3, 5.5], "r²SCAN+rVV10": [1.78, 1.78, -0.3, 2.9, 5.1], "optB88-vdW": [1.66, 1.66, 1.0, 3.9, 6.0], "RPBE": [0.65, 0.65, 11.7, 12.8, 13.1], "log10_prefactor": 18.5}, {"step": "2 H* → H2*", "times": "2", "rev-vdW-DF2": [0.11, 0.74, 6.3, 7.6, 8.5], "r²SCAN+rVV10": [0.14, 0.79, 5.8, 7.2, 8.2], "optB88-vdW": [0.07, 0.74, 6.3, 7.6, 8.6], "RPBE": [-0.01, 0.69, 6.8, 8.0, 8.9], "bonds_at_the_saddle": "H–H 1.36 Å", "log10_prefactor": 14.1}, {"step": "H2* → H2(g)", "times": "2", "rev-vdW-DF2": [0.38, 0.38, 11.3, 11.9, 12.2], "r²SCAN+rVV10": [0.42, 0.42, 10.9, 11.5, 12.0], "optB88-vdW": [0.36, 0.36, 11.6, 12.1, 12.4], "RPBE": [0.17, 0.17, 13.0, 13.1, 13.1], "log10_prefactor": 15.2}, {"step": "Ti* → Ti(s)", "reaction_energy_eV": {"rev-vdW-DF2": -1.12, "r²SCAN+rVV10": -0.99, "optB88-vdW": -1.12, "RPBE": -1.08}}, {"step": "Ti(s) + Si* → TiSi(s)", "reaction_energy_eV": {"rev-vdW-DF2": -1.76, "r²SCAN+rVV10": -1.96, "optB88-vdW": -1.72, "RPBE": -1.75}}]}, {"dose": "SiH3N(CH3)2", "sum": "SiH3N(CH3)2(g) → HN(CH3)2(g) + H2(g) + Si*", "steps": [{"step": "SiH3N(CH3)2(g) → SiH3N(CH3)2*", "rev-vdW-DF2": [-1.65, 0.0, 5.0, 4.9, 4.9], "r²SCAN+rVV10": [-1.72, 0.0, 5.0, 4.9, 4.9], "optB88-vdW": [-1.6, 0.0, 5.0, 4.9, 4.9], "RPBE": [-0.42, 0.0, 2.9, 2.3, 2.0]}, {"step": "SiH3N(CH3)2* → SiH2N(CH3)2* + H*", "rev-vdW-DF2": [-0.24, 0.08, 13.0, 13.1, 13.1], "r²SCAN+rVV10": [-0.27, 0.11, 12.7, 12.8, 12.9], "optB88-vdW": [-0.2, 0.09, 12.9, 13.0, 13.1], "RPBE": [-0.18, 0.08, 13.0, 13.0, 13.1], "bonds_at_the_saddle": "Si–H 2.01 Å", "log10_prefactor": 13.8}, {"step": "SiH2N(CH3)2* → SiHN(CH3)2* + H*", "rev-vdW-DF2": [0.09, 0.29, 10.6, 11.1, 11.4], "r²SCAN+rVV10": [0.16, 0.34, 10.2, 10.7, 11.1], "optB88-vdW": [0.11, 0.34, 10.2, 10.7, 11.1], "RPBE": [0.14, 0.31, 10.5, 11.0, 11.3], "bonds_at_the_saddle": "Si–H 1.80 Å", "log10_prefactor": 13.7}, {"step": "SiHN(CH3)2* → SiN(CH3)2* + H*", "rev-vdW-DF2": [0.14, 0.51, 8.4, 9.2, 9.8], "r²SCAN+rVV10": [0.21, 0.61, 7.3, 8.3, 9.1], "optB88-vdW": [0.18, 0.56, 7.8, 8.8, 9.5], "RPBE": [0.26, 0.61, 7.3, 8.4, 9.1], "bonds_at_the_saddle": "Si–H 2.04 Å", "log10_prefactor": 13.7}, {"step": "SiN(CH3)2* → N(CH3)2* + Si*", "rev-vdW-DF2": [0.34, 0.83, 5.2, 6.7, 7.7], "r²SCAN+rVV10": [0.32, 0.96, 3.8, 5.5, 6.7], "optB88-vdW": [0.39, 0.84, 5.0, 6.5, 7.6], "RPBE": [0.3, 0.79, 5.6, 7.0, 8.0], "bonds_at_the_saddle": "N–Si 2.71 Å", "log10_prefactor": 13.9}, {"step": "N(CH3)2* + H* → HN(CH3)2*", "rev-vdW-DF2": [-0.31, 0.8, 6.2, 7.7, 8.7], "r²SCAN+rVV10": [-0.38, 0.83, 5.9, 7.4, 8.5], "optB88-vdW": [-0.35, 0.79, 6.3, 7.8, 8.8], "RPBE": [-0.58, 0.6, 8.4, 9.4, 10.2], "bonds_at_the_saddle": "N–H 1.59 Å", "log10_prefactor": 14.7}, {"step": "HN(CH3)2* → HN(CH3)2(g)", "rev-vdW-DF2": [1.41, 1.41, 3.0, 5.3, 7.0], "r²SCAN+rVV10": [1.5, 1.5, 2.0, 4.6, 6.3], "optB88-vdW": [1.47, 1.47, 2.4, 4.9, 6.6], "RPBE": [0.64, 0.64, 11.2, 12.1, 12.8], "log10_prefactor": 17.8}, {"step": "2 H* → H2*", "values": "as above"}, {"step": "H2* → H2(g)", "values": "as above"}]}]}, "competing_reactions": {"fastest_steps_of_each_reactant_and_ligand": {"Ti(N(CH3)2)4*": [{"step": "Ti(N(CH3)2)4* → Ti(N(CH3)2)3* + N(CH3)2*", "values": "as above"}, {"step": "Ti(N(CH3)2)4* → Ti(CH3NCH2)(N(CH3)2)3* + H*", "rev-vdW-DF2": [-0.03, 0.67, 7.0, 8.0, 8.7], "r²SCAN+rVV10": [0.04, 0.75, 6.2, 7.3, 8.1], "optB88-vdW": [0.19, 0.75, 6.1, 7.3, 8.1], "RPBE": [0.69, 0.77, 5.2, 6.3, 7.0], "bonds_at_the_saddle": "C–H 1.72 Å", "log10_prefactor": 13.9}, {"step": "Ti(N(CH3)2)4* + H* → Ti(N(CH3)2)3* + HN(CH3)2*", "rev-vdW-DF2": [-1.27, 0.65, 6.4, 7.6, 8.5], "r²SCAN+rVV10": [-1.31, 0.75, 5.4, 6.8, 7.8], "optB88-vdW": [-1.16, 0.73, 5.5, 6.9, 7.9], "RPBE": [-1.39, 0.51, 7.9, 8.9, 9.6], "bonds_at_the_saddle": "Ti–N 3.82 Å, N–H 1.49 Å", "log10_prefactor": 13.4}, {"step": "Ti(N(CH3)2)4* → Ti(N(CH3)2)4(g)", "rev-vdW-DF2": [1.87, 1.87, 3.0, 6.3, 8.5], "r²SCAN+rVV10": [2.05, 2.05, 1.1, 4.7, 7.2], "optB88-vdW": [2.05, 2.05, 1.1, 4.7, 7.1], "RPBE": [-0.63, 0.0, 13.0, 13.1, 13.1], "log10_prefactor": 22.7}], "SiH3N(CH3)2*": [{"step": "SiH3N(CH3)2* → SiH2N(CH3)2* + H*", "values": "as above"}, {"step": "SiH3N(CH3)2* → N(CH3)2* + SiH3*", "rev-vdW-DF2": [0.11, 0.58, 7.5, 8.5, 9.2], "r²SCAN+rVV10": [0.13, 0.63, 7.0, 8.1, 8.8], "optB88-vdW": [0.16, 0.56, 7.7, 8.6, 9.3], "RPBE": [0.12, 0.58, 7.5, 8.5, 9.2], "bonds_at_the_saddle": "N–Si 2.41 Å", "log10_prefactor": 13.6}, {"step": "SiH3N(CH3)2* → SiH3N(CH3)2(g)", "rev-vdW-DF2": [1.65, 1.65, 1.9, 4.8, 6.9], "r²SCAN+rVV10": [1.72, 1.72, 1.2, 4.2, 6.3], "optB88-vdW": [1.6, 1.6, 2.5, 5.3, 7.2], "RPBE": [0.42, 0.42, 13.0, 13.1, 13.1], "log10_prefactor": 19.3}], "N(CH3)2*": [{"step": "N(CH3)2* → CH3NCH2* + H*", "values": "as above"}]}, "the_precursor_alone": {"about": "One dose and purge of the precursor on the clean face at 400 °C, in rev-vdW-DF2's simulation.", "gases_given_off_less_taken_up_per_nm2": {"H2(g)": 15, "HCN(g)": 3.8, "CH3NCH2(g)": 2.8, "Ti(N(CH3)2)4(g)": -2.1, "HN(CH3)2(g)": 0.33, "C2H2(g)": 0.026}, "left_on_each_nm2": {"C2*": 3.4, "N*": 1.5}, "one_of_its_routes": "4 TiSi(s) + Ti(N(CH3)2)4(g) → Ti5Si4(s) + 4 CH3NCH2(g) + 2 H2(g)", "steps": [{"step": "Ti(N(CH3)2)4(g) → Ti(N(CH3)2)4*", "values": "as above"}, {"step": "Ti(N(CH3)2)4* → Ti(N(CH3)2)3* + N(CH3)2*", "values": "as above"}, {"step": "Ti(N(CH3)2)3* → Ti(N(CH3)2)2* + N(CH3)2*", "values": "as above"}, {"step": "Ti(N(CH3)2)2* → Ti(CH3NCH2)(N(CH3)2)* + H*", "values": "as above"}, {"step": "Ti(CH3NCH2)(N(CH3)2)* → Ti(N(CH3)2)* + CH3NCH2*", "values": "as above"}, {"step": "Ti(N(CH3)2)* → Ti(CH3NCH2)* + H*", "values": "as above"}, {"step": "Ti(CH3NCH2)* → Ti* + CH3NCH2*", "values": "as above"}, {"step": "N(CH3)2* → CH3NCH2* + H*", "times": "2", "values": "as above"}, {"step": "CH3NCH2* → CH3NCH2(g)", "times": "4", "values": "as above"}, {"step": "2 H* → H2*", "times": "2", "values": "as above"}, {"step": "H2* → H2(g)", "times": "2", "values": "as above"}, {"step": "Ti* → Ti(s)", "values": "as above"}, {"step": "5 TiSi(s) → Ti5Si4(s) + Si*", "times": "4/5", "reaction_energy_eV": {"rev-vdW-DF2": 0.77, "r²SCAN+rVV10": 0.93, "optB88-vdW": 0.72, "RPBE": 0.78}}, {"step": "1/2 Ti(s) + Si* → 1/2 TiSi2(s)", "times": "2", "reaction_energy_eV": {"rev-vdW-DF2": -1.04, "r²SCAN+rVV10": -1.15, "optB88-vdW": -0.98, "RPBE": -1.05}}, {"step": "5/6 TiSi2(s) → 1/6 Ti5Si4(s) + Si*", "times": "6/5", "reaction_energy_eV": {"rev-vdW-DF2": 0.4, "r²SCAN+rVV10": 0.43, "optB88-vdW": 0.32, "RPBE": 0.41}}]}, "by_thermodynamics": {"about": "Each reactant's most favourable overall reaction by itself or with the film, whatever its rate, among the calculated solids and this network's gases, by rev-vdW-DF2's free energy at 300 °C.", "Ti(N(CH3)2)4": {"reaction": "22 TiSi(s) + Ti(N(CH3)2)4(g) → 11 TiSi2(s) + 8 TiC(s) + 4 TiN(s) + 12 H2(g)", "electronic energy, and free energy at 200, 300 and 400 °C with each gas at 1 bar, in eV": {"rev-vdW-DF2": [-8.99, -17.62, -18.85, -20.09], "r²SCAN+rVV10": [-8.14, -16.77, -17.99, -19.24], "optB88-vdW": [-8.76, -17.4, -18.62, -19.86], "RPBE": [-3.68, -12.32, -13.54, -14.78]}, "agreement": "The functionals agree on the sign at 300 °C, where they differ by up to 5.31 eV, or 31% of its mean size."}, "SiH3N(CH3)2": {"reaction": "7 TiSi(s) + SiH3N(CH3)2(g) → 4 TiSi2(s) + 2 TiC(s) + TiN(s) + 9/2 H2(g)", "electronic energy, and free energy at 200, 300 and 400 °C with each gas at 1 bar, in eV": {"rev-vdW-DF2": [-2.38, -4.92, -5.29, -5.67], "r²SCAN+rVV10": [-2.02, -4.55, -4.92, -5.3], "optB88-vdW": [-2.13, -4.67, -5.04, -5.42], "RPBE": [-0.84, -3.38, -3.75, -4.13]}, "agreement": "The functionals agree on the sign at 300 °C, where they differ by up to 1.54 eV, or 32% of its mean size."}}, "decomposition_in_the_gas": {"method": "Single points in Gaussian bases in our DFT code, on PBE0-D3(BJ) structures, for the single steps that a search with the learned potential OrbMol-v2 found likeliest. Saddles have transition-state theory's rates, and bonds that break without one a ceiling, from rejoining at every collision. The rates are for 10 Pa of the vapour in 100 Pa of N2, and are forward ones alone, so less is lost where the products rejoin. Surfaces, chains and routes of several steps aren't counted, and can be far faster. Against 5 measured rates of silanes' and aluminium alkyls' eliminations at high pressure, the rates were off by a mean factor of 18.1 in ωB97M-V, 19.8 in PBE0-D3(BJ) and 86.0 in r²SCAN-D4. As free-energy barriers, in ωB97M-V, 8 differences between them of over 0.2 eV (0.68 on average) were 29% off, and 100% had the right sign. So ωB97M-V missed our pass mark (tenfold, with differences under 50% off and 85% right in sign). No transition metal's rate was checked, nor the slowing at low pressure. These rates aren't in the simulation.", "Ti(N(CH3)2)4": {"fastest_at_400_°C": "Ti(N(CH3)2)4 → Ti(CH3NCH2)(N(CH3)2)2 + HN(CH3)2", "log10 of the calculated channels' forward rate per second at 200, 300 and 400 °C": {"ωB97M-V": [-4.0, -1.0, 1.2], "PBE0-D3(BJ)": [-3.4, 0.4, 2.3], "r²SCAN-D4": [-4.3, -0.2, 2.1], "ωB97M(2)": [-3.9, -0.7, 1.4], "CCSD(T)": [-4.5, -0.7, 1.4]}}, "SiH3N(CH3)2": {"fastest_at_400_°C": "SiH3N(CH3)2 → SiHN(CH3)2 + H2", "log10 of the calculated channels' forward rate per second at 200, 300 and 400 °C": {"ωB97M-V": [-14.8, -9.8, -6.3], "PBE0-D3(BJ)": [-13.4, -8.7, -5.3], "r²SCAN-D4": [-12.9, -8.3, -4.9], "ωB97M(2)": [-15.8, -10.6, -7.0], "CCSD(T)": [-15.0, -10.0, -6.5]}}}}, "simulated_growth": {"about": "Simulated every 25 °C. Growth is the metal's atoms a nm² in the last cycle, and counts from 0.15. It's unlimited, as in chemical vapour deposition, if it's over 30 or if a dose of the precursor by itself still deposits over a quarter as much after 200 to 1,900 s of it, on the shared steps, which lack any traps or routes that this cycle's add. That deposit may then still be changing, by tenfold or more. What one reactant deposits otherwise is named at about that share, and etching is a net loss of the metal. Such rates assume an endless supply of gas. Self-limited growth needn't be saturated, since the cycle may clear the residues that stop a reactant by itself. A window is where growth is self-limited, the metal's share of the deposit is within 9 at.% of the film's, the precursor doesn't go on depositing with its residues, and no foreign solid is named. One is named only if it's favoured at the end of every dose (in unlimited growth, of the precursor's), among the elements and the incomplete set of compounds, nearly all binary, that were calculated. The face also has to hold over one atom a nm² of each of its foreign elements, even if only in whole ligands, so a solid may be favoured within a window too. Of several, the one that gains most for each of its atoms is named, though another may be more stable. Wherever growth passed those tests as self-limited, up to five cycles were also run with the precursor's dose 100 times as long, and likewise with that of any co-reactant with Al or Zn. The precursor's part of a deposit is its metal, and that co-reactant's is all the rest. Unless that part was then under 4.5 atoms a nm², or under 7.5 times the usual growth, whole runs followed with the dose 10 and 100 times as long, and one that swings gives its mean. A rise from one length to the next is steep if each usual dose's length adds over 0.15 atoms a nm², and over a quarter of the usual growth. Growth doesn't count as self-limited where that part passes 45 atoms a nm² (80 for the precursor on a metal, with a co-reactant of Si or B, or with one of Al or Zn where the precursor alone deposits under 0.15) with or after a steep rise, even if it then levels off. Where the hundredfold dose gave under 45, but over 13.5 and over 22.5 times the usual growth, a dose 1,000 times as long was run too, which counts only if its own rise is steep. All those runs start from the clean face, which a longer dose can poison sooner, so a rise can be missed. The amounts are given up to 400 °C, and not for the further runs. All four functionals put every checked deposition from a halide, a carbonyl or RuO4 too far uphill, by about half of its enthalpy's mean size, so a lack of growth, or etching, may be false even where they agree.", "doubt": "Any metal from the precursor by itself grows at this compound face's rates, though it would soon cover the face, so such growth may be false. The precursor's carbon has no sink in the model's main runs, so any that stays shuts the face, and limits the growth by assumption. A lack of deposition by the precursor alone, or a window's upper end, is therefore no sign that it's stable. In the other limit, if its carbon can also become graphite with no barrier, which may be too easy, the precursor alone first goes on depositing at 200 °C in rev-vdW-DF2. Only bare C atoms and chains become graphite, so any other fragments can jam the face, and delay that by over 100 K.", "rev-vdW-DF2": {"outcomes": {"50 to 125 °C": "no growth of TiSi, with solid SiC favoured", "150 °C": "no growth of TiSi, with solid C favoured", "175 °C": "no growth of TiSi, with solid SiC favoured", "200 °C": "no growth of TiSi, with solid C favoured", "225 to 250 °C": "no growth of TiSi, with solid Si3N4 favoured", "275 to 300 °C": "no growth of TiSi, with solid C favoured; the precursor by itself deposits more if its residues can form TiC", "325 to 400 °C": "no growth of TiSi, with solid C favoured", "425 to 650 °C": "no growth of TiSi, with solid C favoured; the precursor by itself deposits more if its residues can form TiC"}, "°C": [100, 150, 200, 250, 300, 350, 400], "Ti in a cycle": [0, 0, 0.006, 0, 0.01, 0.0099, 0.014], "Si in a cycle": [0, 0, 0.012, 0.0091, 0.021, 0.02, 0.028], "Ti from the precursor alone, with no sink for its carbon": [0, 0, 0.007, 0.0095, 0, 0.0059, 0.014], "the same if its residues can form solids": [0, 0, 0.013, 0.022, 0.35, 0.08, 0.15], "Ti from the precursor alone, if its residues can form solids, and its carbon graphite, with no barrier": [0, 0, 0.2, 2.7, 17, 150, 150], "still_changing_in_the_last_cycle": "175 °C", "C left in broken ligands by its first dose": [2.9, 4.4, 4.5, 5.8, 7.8, 7.8, 6.7], "at_400_°C_where_the_cycles_give_no_growth": {"left_on_each_nm2": {"Si*": 14, "C2*": 4.1}, "most_limiting_step": "C2H2* → C2H2(g), in the dose and purge of SiH3N(CH3)2. Its barrier on the bare face is 2.58 eV. Made ten times faster both ways, it raises the growth a few cycles later from 0.014 to 0.16, the most of 25 tried that pile up no residue. Over the last 20 of 200 more cycles the mean growth is 0.16 with that haste, and 0.014 without."}}, "r²SCAN+rVV10": {"outcomes": {"50 to 150 °C": "no growth of TiSi, with solid SiC favoured", "175 °C": "no growth of TiSi, with solid Si3N4 favoured", "200 °C": "no growth of TiSi, with solid SiC favoured", "225 to 300 °C": "no growth of TiSi, with solid Si3N4 favoured", "325 °C": "no growth of TiSi, with solid Si3N4 favoured; the precursor by itself deposits more if its residues can form TiC", "350 to 525 °C": "no growth of TiSi, with solid C favoured; the precursor by itself deposits more if its residues can form TiC", "550 to 650 °C": "unlimited growth, off the film's composition, with solid C favoured; the precursor by itself deposits more if its residues can form TiC"}, "°C": [100, 150, 200, 250, 300, 350, 400], "Ti in a cycle": [0, 0, 0.015, 0.0075, 0.015, 0.055, 0.077], "Si in a cycle": [0, 0, 0.03, 0.015, 0.031, 0.11, 0.15], "Ti from the precursor alone, with no sink for its carbon": [0, 0, 0.02, 0.0084, 0.015, 0.042, 0.06], "the same if its residues can form solids": [0, 0, 0.02, 0.013, 0.048, 1.5, 3.6], "Ti from the precursor alone, if its residues can form solids, and its carbon graphite, with no barrier": [0, 0, 0.02, 0.84, 4.7, 35, 230], "still_changing_in_the_last_cycle": "200 °C", "C left in broken ligands by its first dose": [0.51, 3.3, 4.5, 5.0, 6.1, 7.7, 7.5], "at_400_°C_where_the_cycles_give_no_growth": {"left_on_each_nm2": {"Si*": 14, "C2*": 4.1}, "most_limiting_step": "C2H2* → C2H2(g), in the dose and purge of Ti(N(CH3)2)4. Its barrier on the bare face is 2.73 eV. Made ten times faster both ways, it raises the growth a few cycles later from 0.077 to 0.95, the most of 22 tried that pile up no residue. Over the last 20 of 200 more cycles the mean growth is 0.96 with that haste, and 0.077 without."}}, "optB88-vdW": {"°C": [100, 150, 200, 250, 300, 350, 400], "Ti in a cycle": [0, 0, 0.02, 0.03, 1.0, 4.6, 5.2], "Si in a cycle": [0, 0, 0.04, 0.06, 2.0, 9.2, 10], "Ti from the precursor alone, with no sink for its carbon": [0, 0, 0.039, 0.082, 0.092, 0.16, 1.2], "the same if its residues can form solids": [0, 0, 0.043, 0.071, 8.4, 55, 38], "Ti from the precursor alone, if its residues can form solids, and its carbon graphite, with no barrier": [0, 0, 0.075, 2.4, 15, 120, 770], "atoms a nm² in a cycle with longer doses of Ti(N(CH3)2)4": {"300 °C": {"times as long": [1, 10, 100], "Ti": [1.0, 40, 470], "Si": [2.0, 80, 760]}, "325 °C": {"times as long": [1, 10, 100], "Ti": [3.6, 45, 550], "Si": [7.3, 89, 1100]}, "350 °C": {"times as long": [1, 10, 100], "Ti": [4.6, 41, 510], "Si": [9.2, 81, 1000]}, "375 °C": {"times as long": [1, 10, 100], "Ti": [5.0, 41, 520], "Si": [9.9, 83, 1000]}, "400 °C": {"times as long": [1, 10, 100], "Ti": [5.2, 43, 540], "Si": [10, 86, 1100]}}, "C left in broken ligands by its first dose": [1.7, 4.6, 4.5, 5.5, 6.2, 7.5, 7.4], "at_275_°C_where_the_cycles_give_no_growth": {"left_on_each_nm2": {"Si*": 14, "C2*": 4.1, "N*": 0.71}, "most_limiting_step": "C2H2* → C2H2(g), in the dose and purge of Ti(N(CH3)2)4. Its barrier on the bare face is 2.46 eV. Made ten times faster both ways, it raises the growth a few cycles later from 0.046 to 2, the most of 29 tried that pile up no residue. Over the last 20 of 200 more cycles the mean growth is 2.2 with that haste, and 0.043 without."}}, "RPBE": {"outcomes": {"50 to 650 °C": "no growth of TiSi"}, "°C": [100, 150, 200, 250, 300, 350, 400], "Ti in a cycle": [0, 0, 0, 0, 0, 0, 0], "Si in a cycle": [0, 0, 0, 0, 0, 0, 0], "Ti from the precursor alone, with no sink for its carbon": [0, 0, 0, 0, 0, 0, 0], "Ti from the precursor alone, if its residues can form solids, and its carbon graphite, with no barrier": [0, 0, 0, 0, 0, 0, 0], "C left in broken ligands by its first dose": [0, 0, 0, 0, 0, 0, 0], "at_400_°C_where_the_cycles_give_no_growth": {"left_on_each_nm2": {"Si*": 14}}}, "rev-vdW-DF2, if every adsorbate crowds every other": {"50 °C": "no growth of TiSi", "75 °C": "no growth of TiSi, with solid SiC favoured", "100 to 200 °C": "no growth of TiSi", "225 °C": "no growth of TiSi; the precursor by itself deposits more if its residues can form TiC", "250 °C": "no growth of TiSi", "275 °C": "no growth of TiSi, with solid Si3N4 favoured", "300 °C": "no growth of TiSi, with solid Si3N4 favoured; the precursor by itself deposits more if its residues can form TiC", "325 °C": "no growth of TiSi; the precursor by itself deposits more if its residues can form TiC", "350 to 400 °C": "no growth of TiSi, with solid Si3N4 favoured; the precursor by itself deposits more if its residues can form TiC", "425 to 550 °C": "no growth of TiSi; the precursor by itself deposits more if its residues can form TiC", "575 to 650 °C": "no growth of TiSi"}}, "one_simulated_cycle": {"about": "Cycle 50 of rev-vdW-DF2's simulation at 400 °C, on each nm². Only the largest amounts are given.", "doses": [{"dose": "Ti(N(CH3)2)4", "gases_given_off_less_taken_up": {"CH3NCH2(g)": 0.049, "H2(g)": 0.037, "Ti(N(CH3)2)4(g)": -0.014, "HCN(g)": 0.0057}, "left_after_its_purge": {"Si*": 14, "C2*": 4.1}, "change_in_solids": {}}, {"dose": "SiH3N(CH3)2", "gases_given_off_less_taken_up": {"H2(g)": 0.059, "SiH3N(CH3)2(g)": -0.028, "CH3NCH2(g)": 0.025}, "left_after_its_purge": {"Si*": 14, "C2*": 4.1}, "change_in_solids": {}}]}, "simulated_window_up_to_400_°C": {"rev-vdW-DF2": "none", "r²SCAN+rVV10": "none", "optB88-vdW": "none", "RPBE": "none", "agreement": "No functional has one.", "rev-vdW-DF2, if every adsorbate crowds every other": "none"}}